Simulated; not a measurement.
{"formula": "Hf2MnAu", "space_group": "P4/mmm", "property": "magnetic ordering temperature, exchange couplings and magnons", "method": {"name": "r²SCAN linear response, with a classical Monte Carlo", "program": "The DFT code and UppASD 6.0.2"}, "notes": ["The spins are turned slightly, with all the electrons free to relax, and the energy is mapped on E = −Σ J e·e over pairs of unit vectors, so a positive J favours parallel spins.", "The Curie–Weiss temperature is much rougher than an ordering temperature, and can have the wrong sign where couplings compete.", "A coupling's neighbours are the number of such pairs that an atom of its first site has, on average.", "The values leave out spin–orbit coupling.", "The remaining notes are on the crystal's structure and ground state.", "r²SCAN can give a metal moments that are too large, or that the real one lacks, and can choose the wrong order."], "caution": "Some of these results are doubtful; see the notes after them.", "values": {"neel_temperature_K": 1260, "mean_field_temperature_K": 1810, "curie_weiss_temperature_K": 1580, "model_keeps_the_order": true, "magnon_bandwidth_meV": 722, "fastest_magnon_speed_km_per_s": 50, "slowest_magnon_speed_km_per_s": 31, "mean_spins_with_what_they_induce_μB": {"Mn": 2.0}, "chief_couplings": [{"pair": "Mn–Mn", "distance_Å": 3.22, "neighbours": 4, "spins": "parallel", "J_meV": 86.8}, {"pair": "Mn–Mn", "distance_Å": 4.56, "neighbours": 4, "spins": "parallel", "J_meV": 9.8}, {"pair": "Mn–Mn", "distance_Å": 6.44, "neighbours": 4, "spins": "parallel", "J_meV": 12.3}, {"pair": "Mn–Mn", "distance_Å": 7.13, "neighbours": 2, "spins": "opposed", "J_meV": -7.4}]}, "structure": {"cell": {"a": 3.222, "c": 7.133}, "sites": [["Hf", "2g", 0, 0, 0.2372], ["Mn", "1c", 0.5, 0.5, 0], ["Au", "1d", 0.5, 0.5, 0.5]], "relaxed_in": "r²SCAN", "starting_structure": "a calculated one from the Alexandria database"}, "ground_state": {"method": "r²SCAN", "program": "dft", "energy_above_hull_meV_per_atom": 91, "magnetic_order": "antiferromagnetic"}, "notes_on_the_results": {"notes": ["In this calculation it is a metal. The moment on Hf (0.55 μB) counts as induced, and not as a spin. Induced moments are by Hirshfeld's partitioning.", "All of one atom's couplings add up to: Mn +468 meV. In such a sum each counts as positive where it favours this order. The model fades them out between 12 and 24 Å, and each sum is of the faded ones, though the chief couplings are given whole. In the model, parallel spins lie 30 meV per spin above this order, with the structure held.", "In the model this order is stable against every small turn, so no spiral, canting or other order lies lower.", "The magnons are from linear spin-wave theory without anisotropy. The higher magnons would be broadened by the electrons' spin flips.", "The response is on a k-mesh of 648 points, with a smearing of 0.1 eV.", "A metal's distant couplings converge slowly. In our test on 142 metals of up to 16 atoms, by the force theorem, a k-mesh 1.5 times as fine, with the couplings faded out by 36 Å, changed the mean-field temperature by a median 1%. It changed those stiffnesses and magnon speeds that we would give as values by a median 3%, and one in ten by over 14%, and it reversed the order's stability against small turns in 9 of the metals."]}, "run_times": {"this_property": ["r²SCAN single point (8 atoms, 98 k-points, spin-polarised, light settings): 13 s on 4 vCPUs (Intel Xeon).", "r²SCAN single point with exchange couplings (8 atoms, 648 k-points, spin-polarised): 7.7 min on 8 vCPUs (Intel Xeon).", "UppASD, classical Heisenberg Monte Carlo temperature scan with the model's ground state and spin waves (2 spins and 790 couplings per cell, supercells of some thousands of spins): 11 min on 2 vCPUs (AMD EPYC).", "Together these used 83 vCPU-minutes."]}}